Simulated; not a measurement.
{"formula": "Ag2CuPSe4", "space_group": "I-4", "property": "Raman spectrum", "method": {"name": "harmonic modes at Γ, from force constants, Born charges and Raman tensors by perturbation theory in r²SCAN, with Placzek's formula for a powder's areas at 532 nm and 300 K, off resonance", "program": "The DFT code, with our own scripts for the modes, their symmetries and their areas", "known_error": "In our tests on 40 insulators, half of 110 measured Raman lines were met within 1.4%, and nine in ten within 7%."}, "notes": ["Strongest means of largest area. Widths aren't calculated, and a narrow line may stand taller.", "A mode whose frequency is imaginary or zero has no Raman strength.", "Only a few kinds of bond are examined in naming a mode's motion, so it may also stretch others.", "A negative frequency is an imaginary one.", "Copper's filled 3d levels lie too high in r²SCAN, which often makes the gap far too narrow, so the electrons' response may be several times too large.", "Stability away from Γ wasn't calculated.", "The remaining notes are on the crystal's structure and ground state.", "r²SCAN puts Cu's and Ag's filled d levels too high, so such a compound's gap is typically 0.6 to 1.1 eV too narrow, and can close."], "caution": "Some of these results are doubtful; see the notes after them.", "values": {"lines_allowed_by_symmetry": 15, "strongest_line_cm-1": null, "strongest_line_percent_of_area": null, "strongest_line_efficiency_1e-9_per_cm_per_sr": null, "total_efficiency_1e-9_per_cm_per_sr": null, "lines": [{"frequency_cm-1": -12, "symmetry": "E", "area_percent_of_strongest": null, "kinetic_energy_and_motion": "Ag 59%, Se 33%"}, {"frequency_cm-1": 44, "symmetry": "B", "area_percent_of_strongest": null, "kinetic_energy_and_motion": "Ag 62%, Cu 20%, Se 17%"}, {"frequency_cm-1": 59, "symmetry": "B", "area_percent_of_strongest": null, "kinetic_energy_and_motion": "Ag 72%"}, {"frequency_cm-1": 81, "symmetry": "E", "area_percent_of_strongest": null, "kinetic_energy_and_motion": "Ag 40%, Cu 28%, Se 26%"}, {"frequency_cm-1": 116, "symmetry": "E", "area_percent_of_strongest": null, "kinetic_energy_and_motion": "Se 41%, Ag 39%, Cu 16%"}, {"frequency_cm-1": 130, "symmetry": "B", "area_percent_of_strongest": null, "kinetic_energy_and_motion": "Se 42%, Cu 35%, Ag 21%"}, {"frequency_cm-1": 148, "symmetry": "A", "area_percent_of_strongest": null, "kinetic_energy_and_motion": "Se 100%"}, {"frequency_cm-1": 155, "symmetry": "E", "area_percent_of_strongest": null, "kinetic_energy_and_motion": "Se 65%, Ag 25%"}, {"frequency_cm-1": 161, "symmetry": "B", "area_percent_of_strongest": null, "kinetic_energy_and_motion": "Se 89%"}, {"frequency_cm-1": 165, "symmetry": "A", "area_percent_of_strongest": null, "kinetic_energy_and_motion": "Se 100%"}, {"frequency_cm-1": 192, "symmetry": "E", "area_percent_of_strongest": null, "kinetic_energy_and_motion": "Se 68%, Cu 29%; stretches Cu–Se"}, {"frequency_cm-1": 204, "symmetry": "B", "area_percent_of_strongest": null, "kinetic_energy_and_motion": "Se 72%, Cu 25%; stretches Cu–Se"}, {"frequency_cm-1": 207, "symmetry": "A", "area_percent_of_strongest": null, "kinetic_energy_and_motion": "Se 100%"}, {"frequency_cm-1": 361, "symmetry": "E", "area_percent_of_strongest": null, "kinetic_energy_and_motion": "P 84%, Se 16%; stretches P–Se"}, {"frequency_cm-1": 366, "symmetry": "B", "area_percent_of_strongest": null, "kinetic_energy_and_motion": "P 84%; stretches P–Se"}], "optical_modes_by_where_symmetry_allows_them": {"Raman": "3A", "Raman and infrared": "6B + 6E"}, "mean_electronic_permittivity": 10.21}, "structure": {"cell": {"a": 5.94, "c": 10.575}, "sites": [["Ag", "2a", 0, 0, 0], ["Ag", "2c", 0, 0.5, 0.25], ["Cu", "2b", 0, 0, 0.5], ["P", "2d", 0, 0.5, 0.75], ["Se", "8g", 0.202, 0.2648, 0.6273]], "relaxed_in": "r²SCAN", "starting_structure": "a calculated one from the Alexandria database"}, "ground_state": {"method": "r²SCAN", "program": "dft", "energy_above_hull_meV_per_atom": 13, "magnetic_order": "none"}, "notes_on_the_results": {"notes": ["In r²SCAN the least direct gap is only 0.64 eV, under our limit of 0.7 eV, below which a response of third order depends strongly on the gap, and may not be converged. So the lines' areas are unsettled, and nothing that rests on them counts as a value.", "Its lines under 50 cm⁻¹ aren't counted among the strongest, in the shares or in the efficiencies. They lie close to the laser's own line, and their areas go nearly as the inverse square of an unsure frequency. As calculated, and in percent of the strongest line above 50 cm⁻¹, the area is 4 at 44 cm⁻¹.", "By the unsettled areas, the line of largest area above 50 cm⁻¹, at 207 cm⁻¹ and of symmetry A, has an efficiency of 77330 × 10⁻⁹ per cm and steradian, and 67% of the area of all the transverse lines above 50 cm⁻¹. Together, they have 114848 × 10⁻⁹ per cm and steradian.", "In the vibration at 207 cm⁻¹, with the largest move of an atom taken as 0.1 Å, the first-order changes of length include +0.10 Å for P–Se (2.25 Å long), −0.06 Å for Cu–Se (2.39 Å long) and −0.04 to −0.03 Å for Ag–Se (2.63 to 2.70 Å long, and changing most at 2.70).", "With a least direct gap of only 0.64 eV in r²SCAN, the Raman strengths are rough, and in our test a gap of 1.2 eV gave ZnO the wrong strongest line. They grow fast as a gap narrows, so any error in the gap shows in them, and a laser of 2.33 eV that is near the real gap, or above it, gives other strengths, by resonance.", "The lowest frequency is too near zero to tell whether the crystal would distort, since for such a vibration a real one under 20 cm⁻¹ can't be told from an imaginary one.", "Polar modes are given at their transverse frequencies, with only the Raman area that is scattered within about 15 cm⁻¹ of those. Their longitudinal and oblique waves scatter at other frequencies, up to 376 cm⁻¹, and are left out of the lines, the total and the shares."]}, "run_times": {"this_property": ["r²SCAN DFPT Γ-point phonons, permittivity and Born charges with their ground state (8 atoms, 200 k-points, further k-points of its own for the field's response): 97 s on 16 vCPUs (AMD EPYC).", "r²SCAN DFPT Γ-point phonons with their ground state (8 atoms, 800 k-points): 2.3 min on 16 vCPUs (AMD EPYC).", "r²SCAN DFPT Raman tensors and χ⁽²⁾ with their ground state (8 atoms, 4×4×4 k-mesh, 7×7×7 k-mesh for the density and further k-points of its own for the field's response): 23 min on 16 vCPUs (AMD EPYC).", "Together these used 7.2 vCPU-hours."]}}